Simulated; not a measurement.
{"formula": "MnNi6Ge", "space_group": "P4/mmm", "property": "surface energy and work function", "of": {"face": "(0 0 1)", "terminations": ["MnNi2Ge, with 4 Ni at 1.77 Å beneath it as cut", "4 Ni, with MnNi2Ge at 1.77 Å beneath it as cut"]}, "method": {"name": "r²SCAN on a slab", "program": "dft", "known_error": "In our r²SCAN tests on four faces of Fe and Ni, work functions were 0.25 to 1.0 eV too low, and Fe's mean surface energy matched measurement; other magnets' are untested."}, "notes": ["The slab was started in the crystal's magnetic order, and no other was tried at the face.", "The surface stress is rough: in our test on one face of a metal, it went from 0.8 to 1.9 N/m with the mesh and the thickness.", "The moments are sizes, for each element's outermost atoms, however deep those lie. Each is within a sphere whose radius is about 0.4 of its atom's shortest bond, so a change in that bond at the face changes the value by that alone.", "The cut breaks 31.9 Ni–Ni (2.51 Å), 15.9 Mn–Ni (2.51 Å) and 15.9 Ni–Ge (2.50 Å) bonds per nm², for the two new faces together.", "The slab's two sides differ, so its energy and stress are their means, and any pair of numbers is in the order of the terminations.", "The slab is bare and stoichiometric. A learned potential (PET-OMat) chose its cut and starting positions, from which r²SCAN relaxed it, with its middle held. A reconstruction may have been missed, and no other thickness was tried.", "The remaining notes are on the crystal's structure and ground state.", "r²SCAN can give a metal moments that are too large, or that the real one lacks, and can choose the wrong order."], "values": {"mean_surface_energy_J_per_m2": 2.3, "work_function_eV": [4.52, 4.75], "mean_tensile_surface_stress_averaged_over_directions_N_per_m": 2.0, "outer_atoms_move_out_from_slab_middle_A": [{"Mn": 0.03, "Ni": -0.08, "Ge": 0.03}, {"Ni": -0.07}], "moment_within_spheres_of_topmost_atoms_μB": [{"Mn": 3.94, "Ni": 0.34}, {"Mn": 3.51, "Ni": 0.7}], "their_moment_within_spheres_in_the_crystal_μB": [{"Mn": 3.55, "Ni": 0.52}, {"Mn": 3.55, "Ni": 0.55}]}, "structure": {"cell": {"a": 5.009, "c": 3.548}, "sites": [["Mn", "1a", 0, 0, 0], ["Ni", "2f", 0, 0.5, 0], ["Ni", "4k", 0.2505, 0.2505, 0.5], ["Ge", "1c", 0.5, 0.5, 0]], "relaxed_in": "r²SCAN", "starting_structure": "a calculated one from the Alexandria database", "slab": {"atoms": 24, "thickness_A": 10.6, "surface_cell": {"a": 5.01, "b": 5.01, "gamma": 90.0}}}, "ground_state": {"method": "r²SCAN", "program": "dft", "energy_above_hull_meV_per_atom": 18, "magnetic_order": "ferromagnetic"}, "run_times": {"this_property": ["The learned potential PET-OMat, first guess at the structure, which DFT may not use (8 atoms): 9 s on 4 vCPUs (Intel Xeon).", "The learned potential PET-OMat, screening and relaxations of candidate slabs, 3 runs (at most 96 atoms): from 23 s (1 face) to 98 s (13 faces) on 16 vCPUs (Intel Xeon), summing to 2.7 min.", "r²SCAN relaxation in a fixed cell, 4 runs (spin-polarised, cell with vacuum): from 1.8 min (24 atoms, 88 k-points, 4 steps) to 2.9 min (48 atoms, 48 k-points, 5 steps) on 16 vCPUs (Intel Xeon), summing to 9.7 min.", "r²SCAN single point, 8 runs (spin-polarised): from 26 s (8 atoms, 2,288 k-points) to 4.7 min (48 atoms, 77 k-points, cell with vacuum) on 16 vCPUs, summing to 14 min.", "Together these used 7.1 vCPU-hours.", "These runs were for 4 cuts of its faces together."]}}